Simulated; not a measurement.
{"formula": "RbLiCaBr4", "space_group": "P2_1/m", "property": "relaxed structure and formation energy", "method": {"name": "r²SCAN+rVV10", "program": "dft"}, "notes": ["A learned potential took the relaxation's first steps, and DFT finished it. No distortion of lower symmetry was looked for, except any that an order of spins or orbitals brings, so the crystal may be unstable against one.", "The hull is built from a list of measured and predicted phases of these elements, in the same method. Most of those were relaxed by a learned potential and then loosely by DFT, which in a few left the potential's cell as it was.", "A label such as Br1 counts that element's sites, in the structure's order.", "The formation energy is relative to bcc Rb, bcc Li, fcc Ca and solid Br₂.", "Our list of phases has no other structure of this formula, so none was compared.", "The gap of a halide in r²SCAN+rVV10 is typically 25 to 35% too narrow, by our tests."], "structure": {"cell": {"a": 6.848, "b": 7.204, "c": 9.165, "beta": 109.73}, "sites": [["Rb", "2e", 0.2628, 0.25, 0.4459], ["Li", "2e", 0.7281, 0.25, 0.822], ["Ca", "2e", 0.2774, 0.25, 0.9462], ["Br", "2e", 0.9266, 0.25, 0.6476], ["Br", "2e", 0.9621, 0.25, 0.0855], ["Br", "4f", 0.4774, 0.5062, 0.7885]], "relaxed_in": "r²SCAN+rVV10", "before_relaxation": {"source": "a calculated one from the Alexandria database", "space_group": "P2_1/m", "cell": {"a": 7.093, "b": 7.447, "c": 9.393, "beta": 109.18}, "sites": [["Rb", "2e", 0.2475, 0.25, 0.4456], ["Li", "2e", 0.7385, 0.25, 0.8298], ["Ca", "2e", 0.2864, 0.25, 0.9494], ["Br", "2e", 0.9442, 0.25, 0.6621], ["Br", "2e", 0.9783, 0.25, 0.0852], ["Br", "4f", 0.4869, 0.5012, 0.7949]]}}, "values": {"formation_energy_eV_per_atom": -2.03, "energy_above_hull_meV_per_atom": 51, "cohesive_energy_eV_per_atom": 3.54, "band_gap_eV": 4.8, "gap_is_direct": true, "least_direct_gap_eV": 4.8, "density_g_per_cm3": 3.53, "volume_Å3_per_atom": 30.4, "magnetic_order": "none", "dimensions_of_bonding": 3, "is_polar": false, "nearest_neighbours_Å": {"Li–Br": 2.41, "Ca–Br": 2.86, "Rb–Br": 3.25}, "neighbours": {"Rb": "8 Br at 3.25 to 3.83 Å and 1 Li at 3.82 Å [1 more Br at 4.29 Å]", "Li": "4 Br (1 at 2.41, 1 at 2.42 and 2 at 2.47 Å) [LiBr₄ tetrahedron, angles 97 to 116°]", "Ca": "6 Br at 2.86 to 3.01 Å [CaBr₆ trigonal prism]", "Br1": "1 Li at 2.42 Å, 1 Ca at 2.97 Å and 3 Rb (1 at 3.41 and 2 at 3.83 Å)", "Br2": "1 Li at 2.41 Å, 1 Ca at 2.86 Å and 1 Rb at 3.25 Å", "Br3": "1 Li at 2.47 Å, 2 Ca at 2.95 and 3.01 Å and 2 Rb at 3.51 and 3.67 Å"}, "shortest_distances_of_other_pairs_Å": {"Li–Ca": 3.54}, "lowest_mixture_of_other_formulas": [{"formula": "RbCaBr3", "space_group": "Cmcm", "share_of_atoms": 0.714, "formation_energy_eV_per_atom": -2.219, "structure_is_by_analogy": true}, {"formula": "LiBr", "space_group": "Fm-3m", "share_of_atoms": 0.286, "formation_energy_eV_per_atom": -1.736, "structure_is_from": "the Materials Project"}], "energy_above_that_mixture_meV_per_atom": 51}, "notes_on_the_results": {"notes": ["Through its 4 Br, Li shares edges with 2 Ca, and corners with 2 Ca. Through its 6 Br, Ca shares edges with 2 Li and 2 Ca, and corners with 2 Li. That count leaves out Rb.", "No moments survive from a start with parallel spins.", "The band gap is direct, at Γ."], "on_the_method": {"known_error": "On compounds with a large volume per atom in our tests, it missed measured formation enthalpies by 0.06 eV per atom and volumes by 1.7% on average. Its competing phases and elements may have used any of our builds. Put on one zero, their energies agreed within 0.13 meV per atom in nine of ten, but about one magnetic run in fifty ended in another state."}}, "run_times": {"relaxation_and_ground_state": ["The learned potential PET-MAD, first guess at the structure, which DFT may not use (14 atoms): 10 s on 4 vCPUs (AMD EPYC).", "r²SCAN+rVV10 single point (14 atoms, 24 k-points, spin-polarised): 20 s on 4 vCPUs (Intel Xeon).", "r²SCAN+rVV10 single point (14 atoms, 96 k-points): 16 s on 16 vCPUs (Intel Xeon).", "r²SCAN+rVV10 relaxation (14 atoms, 24 k-points, 5 steps): 10 s on 16 vCPUs (Intel Xeon).", "r²SCAN+rVV10 single point with band energies (14 atoms, 24 k-points, bands at 75 k-points): 14 s on 16 vCPUs (Intel Xeon).", "r²SCAN+rVV10 single point with band energies (14 atoms, 24 k-points, bands at 5 k-points): 12 s on 4 vCPUs (Intel Xeon).", "Together these used 13 vCPU-minutes."]}}